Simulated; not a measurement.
{"formula": "MnOF", "space_group": "R-3m", "property": "band gap", "method": {"name": "HSE06, without phonons or spin–orbit coupling", "program": "dft", "known_error": "In our tests on 44 magnetic insulators of 3d metals, HSE06 missed the measured gap, mostly an edge of absorption, by 0.7 eV on average, and was usually too wide."}, "notes": ["Coordinates of k are in the reciprocal axes of the conventional cell.", "The remaining notes are on the crystal's structure and ground state.", "r²SCAN+U can choose the wrong magnetic order, or give one to a crystal that really has none."], "values": {"band_gap_eV": 2.32, "gap_type": "direct", "valence_top_at": "zone-boundary point k = (0, 0, 1.5)", "conduction_bottom_at": "zone-boundary point k = (0, 0, 1.5)", "least_direct_gap_eV": 2.32, "sizes_of_the_largest_moments_within_atomic_spheres_μB": {"Mn": 3.35}}, "structure": {"cell": {"a": 3.694, "c": 15.451}, "sites": [["Mn", "6c", 0, 0, 0.2397], ["O", "6c", 0, 0, 0.121], ["F", "6c", 0, 0, 0.3666]], "relaxed_in": "r²SCAN+U (U = 1.7 eV on Mn)", "starting_structure": "a calculated one from the Open Quantum Materials Database"}, "ground_state": {"method": "r²SCAN+U", "program": "dft", "energy_above_hull_meV_per_atom": 235, "band_gap_eV": 0.95, "magnetic_order": "antiferromagnetic"}, "notes_on_the_results": {"notes": ["The remaining notes are on the crystal's structure and ground state.", "Another structure of this formula, one from the Materials Project in space group Cmmm, lies 222 meV per atom below the crystal."]}, "run_times": {"this_property": ["HSE06 single point with band energies (6 atoms, 108 k-points, bands at 2 k-points, spin-polarised): 19 s on 16 vCPUs (Intel Xeon)."]}}